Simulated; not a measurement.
{"material": "amorphous Si₆₅Ca₃₅ oxynitride with 22% N", "family": "silicate glasses and oxynitrides", "design": {"base": "Si", "second": "Ca", "second_percent": 35, "third": null, "third_percent": 0, "fourth": null, "fourth_percent": 0, "nitrogen": 22}, "nominal_atomic_percent": {"Ca": 14.08, "N": 13.15, "O": 46.63, "Si": 26.14}, "method": "The learned potential PET-MAD-S 1.6 cooled 6 melts of about 100 atoms (starting temperature 3800 to 4300 K) at 83 to 94 K/ps, with its pressure corrected to DFT's, to 45% of their starting temperature, and then to 300 K in a few ps. r²SCAN+rVV10 then relaxed each glass's atoms and volume at 0 K. Springs kept the hot anions from pairing. So fast a quench leaves more disorder than a real glass has, and the composition may really crystallise or unmix. VASP then calculated the cells in r²SCAN+rVV10 at one k-point, without spin. A cell counts as relaxed if no force is over 0.15 eV/Å. A learned potential proposes how the ions follow a strain or a field, and directions in which it slides are pinned. That can leave one cell's modulus a fifth too high. The moduli are Voigt's averages, an upper bound. Neighbours are counted within 1.32 times the cation's usual distance to its three nearest anions, and their means are over the cations. The mean bond length averages each kind of bond's median. The formation energy is from the elements' crystals and molecules, whose runs had their own cutoff and k-meshes, with no correction. The electrons' responses are plain r²SCAN's. The spectrum is of independent electrons on a finer mesh, with the empty bands raised by HSE06's shift. Tauc's line is fitted where α is 30,000 to 200,000 per cm, and no gap is given where it ends well below the cells' lowest transitions. The index is at 633 nm, from ε∞ in a finite field, with that spectrum's dispersion.", "check_against_measurements": {"summary": "Against measurements on dense films and bulk glasses of oxides and oxynitrides, this method's mean error, and its root-mean-square error in a change, were: density 1% low and 5% (45 cases); Young's modulus 18% low and 21% (29 cases); index 1% high and 3% (34 cases); dielectric constant κ 3% low and 37% (76 cases); Tauc gap 13% low and 23% (31 cases, and 1 with no value). Over amorphous materials of all sorts, they were 1% high and 2% for 50 bond lengths, and 1% high and 13% for 53 coordination numbers. No formation energy or thermal conductivity was compared.", "properties": {"density": {"bar": "met", "least_change_taken_as_resolved": "12%"}, "Young's modulus": {"bar": "missed, with an error in a change of 21% (23% among films), against a bar of 11% and 64% for predicting no change", "least_change_taken_as_resolved": "26%"}, "refractive index": {"bar": "missed, with an error in a change of 4.1% among films, against a bar of 3.5% and 19% for predicting no change", "least_change_taken_as_resolved": "7%"}, "dielectric constant κ": {"bar": "missed, with an error in a change of 37% (45% among films), against a bar of 15% and 90% for predicting no change", "least_change_taken_as_resolved": "45%"}, "Tauc gap": {"bar": "missed, with an error in a change of 23%, against a bar of 9% and 39% for predicting no change", "least_change_taken_as_resolved": "26%"}, "mean bond length": {"bar": "missed, with an error in a change of 2.7% among films, against a bar of 2% and 22% for predicting no change", "least_change_taken_as_resolved": "4%"}, "mean coordination number": {"bar": "missed, with an error in a change of 13% (15% among films), against a bar of 10% and 69% for predicting no change", "least_change_taken_as_resolved": "17%"}}}, "density_g_per_cm3": {"mean": 2.817, "standard_error": 0.02, "cells": 6}, "youngs_modulus_gpa": {"mean": 93.88, "standard_error": 3.241, "cells": 5}, "refractive_index": {"mean": 1.7, "standard_error": 0.004, "cells": 4}, "static_dielectric_constant": {"mean": 9.004, "standard_error": 0.399, "cells": 4}, "tauc_gap_ev": {"mean": 5.767, "standard_error": 0.044, "cells": 4}, "mean_coordination": {"mean": 4.775, "standard_error": 0.033, "cells": 6}, "mean_bond_length_angstrom": {"mean": 2.009, "standard_error": 0.007, "cells": 6}, "formation_energy_ev_per_atom": {"mean": -2.704, "standard_error": 0.013, "cells": 6}, "reuss_lower_bound_on_youngs_modulus_gpa": 87.284, "neighbours": {"Ca": {"N": {"number": 1.214, "median_distance_angstrom": 2.533}, "O": {"number": 4.964, "median_distance_angstrom": 2.408}}, "N": {"Ca": {"number": 1.308, "median_distance_angstrom": 2.533}, "Si": {"number": 2.295, "median_distance_angstrom": 1.694}}, "O": {"Ca": {"number": 1.495, "median_distance_angstrom": 2.408}, "Si": {"number": 1.606, "median_distance_angstrom": 1.645}}, "Si": {"N": {"number": 1.147, "median_distance_angstrom": 1.694}, "O": {"number": 2.872, "median_distance_angstrom": 1.645}}}, "spectrum": {"note": "Near and below the gap it includes the defect states that so fast a quench leaves.", "photon_energy_ev": [4.8, 5.3, 5.8, 6.3, 6.8, 7.3, 7.8, 8.3, 8.8], "epsilon_2": [0.002, 0.014, 0.051, 0.151, 0.392, 0.812, 1.33, 1.773, 2.164]}, "notes_on_the_results": {"remarks": ["Cell 4 gave no elastic constants. They came out unstable, which this method's noise can cause.", "HSE06's highest filled and lowest empty levels at Γ, which may be a defect's, lie 4.53, 4.63, 4.92, 4.93 eV apart in the cells. It puts the six levels on each side of the gap 1.04 eV further apart, on average, than r²SCAN does.", "Tauc's line is fitted to the cells' mean r²SCAN spectrum of independent electrons, raised by that much, where α is 30,000 to 200,000 cm⁻¹. α first reaches 10,000 cm⁻¹ at 5.90 eV and 100,000 cm⁻¹ at 7.05 eV.", "The cells' own indices are 1.695, 1.701, 1.695, 1.710, and those cells' mean density is 2.799 g/cm³."]}, "run_times": ["melt and quench on the learned potential PET-MAD-S 1.6 (with VASP's single points, to correct its pressure), 6 runs (95 to 104 atoms): 3,961 to 4,555 s each on 4 vCPUs (Intel Xeon).", "r²SCAN+rVV10 relaxation in VASP, 6 runs (95 to 104 atoms): 195 to 723 s each on 16 vCPUs (AMD EPYC, Intel Xeon).", "r²SCAN response to a field in VASP, 4 runs (95 to 104 atoms): 1,001 to 1,743 s each on 16 vCPUs (AMD EPYC, Intel Xeon).", "r²SCAN+rVV10 force constants in VASP, 4 runs (95 to 104 atoms): 410 to 741 s each on 16 vCPUs (AMD EPYC, Intel Xeon).", "r²SCAN+rVV10 elastic constants in VASP, 5 runs (95 to 104 atoms): 809 to 1,059 s each on 16 vCPUs (AMD EPYC, Intel Xeon).", "HSE06 levels in VASP, 4 runs (95 to 104 atoms): 120 to 243 s each on 16 vCPUs (AMD EPYC, Intel Xeon).", "r²SCAN optical spectrum in VASP, 4 runs (95 to 104 atoms): 331 to 712 s each on 16 vCPUs (AMD EPYC, Intel Xeon).", "r²SCAN+rVV10 elastic constants in VASP, with no result: 905 s on 16 vCPUs (Intel Xeon)."]}